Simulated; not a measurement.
{"subject": "Diffusion of one Sb adatom at a close-packed step of Ir(100)", "series": ["Adatoms at a close-packed step of Ir(100), in which the adatom changes", "Sb adatoms at a close-packed step of metals' fcc (100) faces, in which the substrate's metal changes"], "substrate": "The cell has Ir₈₀ and one adatom, in 10.84 × 12.42 Å at 84°, and is 23.5 Å high. It was cut from the fcc crystal (a = 3.834 Å in r²SCAN+rVV10), with close-packed rows along x, and its lowest 40 atoms are held. The slab is the vicinal (9 1 1) face, whose straight steps have no kinks and lie only four or five rows apart. The clean slab was relaxed in each semilocal method, also from one random shake, which found nothing lower by over 0.02 eV. No other reconstruction was tried, whatever the real face does.", "method": {"r²SCAN+rVV10": "Plane-wave PAW in the DFT code, with a cutoff of 570 eV (the middle of a smooth one), 3 × 3 k-points centred on Γ, Gaussian smearing of 0.15 eV extrapolated to zero, and a dipole correction. Sites and saddles were run without spin, unless a test of each found a lower magnetic state. Each site and saddle is converged to 0.03 eV/Å on DFT's own forces, and each saddle's DFT curvature along its path is negative or nearly zero, unless a doubt says otherwise. Forces had an SCF tolerance of 1e-6 eV an atom, which is looser than the default. Each energy had the default, and the program's search for lower electronic states.", "PBEsol": "Converged in the same way at its own lattice constant (-0.1%), with a cutoff of 420 eV. Its points began at r²SCAN+rVV10's, and it had no search of its own for other sites or paths.", "RPBE": "Converged in the same way at its own lattice constant (+1.4%), with a cutoff of 420 eV. Its points began at r²SCAN+rVV10's, and it had no search of its own for other sites or paths.", "search": "The learned potential PET-MAD-S v1.6.0, corrected to this case's 29 r²SCAN+rVV10 points, proposed the structures. From 23 unlike places it found 5 sites and traced 7 paths between sites, and 3 exchanges with one surface atom, of which DFT followed the lowest if it came within about 0.6 eV of the hops. Every energy here is DFT's, but which sites a saddle joins, and the stability of each point in other directions, rest on that corrected potential. An exchange that DFT didn't follow can still end far below the adatom's lowest site.", "left_out": "The energies have no zero-point or thermal part, and no spin–orbit coupling. The cell is neutral, and the surface has no defects but those named."}, "known_errors": ["Against 5 measured barriers along steps, r²SCAN+rVV10's median error is 35% (0.27 eV), and against 10 measured Ehrlich–Schwoebel barriers it is 0.15 eV (120% of their mean size), with 0.68 eV the worst. PBEsol's are 39% and 136%, and RPBE's 30% and 98%. Always guessing the median measured value would err by 18% and 0.05 eV (44%), so both miss our marks. It was noticed afterwards that one measured descent probably counts from a trap at the step's brink. Counted so, r²SCAN+rVV10's median error falls to 0.10 eV (85%), which still misses. Real steps have kinks, at which descent can be easier. On flat faces, mostly of metals, r²SCAN+rVV10's barriers have a median error of 26% against 87 measurements, which misses our mark of 20%.", "Against 26 measured adsorption energies of metal atoms, nearly all on metals, r²SCAN+rVV10's median error is 26% (0.53 eV; always guessing the measured median gives 15%), and it binds too strongly in 21. That misses our mark of 10%.", "A harder search from other starts, begun on another potential, was made for 7 random cases of this sort (1 slower one had not ended, and may do worse). It changed none of 27 barriers by over 0.03 eV, and 1 more had a value in only one of the searches. Rearranged structures are only met by chance, and it met one over 0.1 eV below the usual search's lowest in none of those cases.", "In 4 random cases at steps, one more layer with a finer k-mesh and more vacuum changed barriers by a mean of 0.02 eV (4% of their mean size) and at most 0.05 eV, and adsorption energies by a mean of 0.01 eV (1% or less of their mean size) and at most 0.01 eV. It changed one case's Ehrlich–Schwoebel barriers by more, from +0.09 to -0.06 eV by a hop, and from -0.07 to -0.16 by exchange. Wider terraces weren't tried. "], "meanings": "An adsorption energy is from the clean slab and the free atom, and is negative where the atom binds. The terrace's hop runs along the step, between the first and second rows behind the edge's own. A barrier for descending counts from the lowest site at the brink, or from the terrace's if the brink has none. An Ehrlich–Schwoebel barrier is the descent's saddle less that of the terrace's hop. In an exchange the adatom takes the place of an atom of the edge, and pushes it out to the step's foot. Exchange on the terrace and along the foot isn't covered, though on some (100) faces it is the terrace's easier move.", "energies_eV": {"barrier for hopping on the terrace": {"r²SCAN+rVV10": 1.093, "PBEsol": 1.082, "RPBE": 0.969}, "barrier for hopping along the step's foot": {"r²SCAN+rVV10": 0.669, "PBEsol": 0.636, "RPBE": 0.589}, "barrier for descending by a hop": {"r²SCAN+rVV10": 1.348, "PBEsol": 1.34, "RPBE": 1.165}, "Ehrlich–Schwoebel barrier, by a hop": {"r²SCAN+rVV10": 0.256, "PBEsol": 0.234, "RPBE": 0.169}, "energy at the step's foot, from the terrace": {"r²SCAN+rVV10": 0.114, "PBEsol": 0.076, "RPBE": 0.169}, "adsorption energy at the step's foot": {"r²SCAN+rVV10": -5.831, "PBEsol": -5.989, "RPBE": -4.812}}, "agreement_between_methods": ["The barrier for hopping along the step's foot spans 0.080 eV among these 3 methods, or 13% of their mean size.", "The adsorption energy at the step's foot spans 1.177 eV among these 3 methods, or 21% of their mean size.", "They agree on the sign of each energy that more than one of them gives."], "rates_per_second": {"about": "At 25, 100, 250 and 400 °C, for crossing one copy of that saddle from the site that its barrier counts from, by transition-state theory with no tunnelling or recrossing. Every method takes r²SCAN+rVV10's prefactors, which treat the adatom alone, on a held slab, as a quantum harmonic oscillator. The prefactors haven't been checked against measurements, and an error of 0.1 eV in a barrier changes a rate 49-fold at 25 °C and 5.6-fold at 400 °C.", "hopping on the terrace": {"prefactor": "2.5e12, 2.5e12, 2.5e12, 2.5e12 (from vibrations of 3.1, 3.1 and 5.2 THz at the site, and 3.3 and 5.9 THz across the saddle)", "r²SCAN+rVV10": "8.3e-7, 4.3e-3, 7.3e1, 1.6e4", "PBEsol": "1.3e-6, 6.0e-3, 9.3e1, 2.0e4", "RPBE": "1.0e-4, 2.0e-1, 1.1e3, 1.4e5", "fastest_over_slowest": "1.2e2, 47, 16, 8.5"}, "hopping along the step's foot": {"prefactor": "3.1e12, 3.1e12, 3.1e12, 3.1e12 (from vibrations of 2.9, 3.2 and 4.6 THz at the site, and 2.8 and 5.0 THz across the saddle)", "r²SCAN+rVV10": "1.5e1, 2.8e3, 1.1e6, 3.0e7", "PBEsol": "5.5e1, 7.9e3, 2.3e6, 5.3e7", "RPBE": "3.4e2, 3.4e4, 6.5e6, 1.2e8", "fastest_over_slowest": "23, 12, 5.9, 4"}, "descending by a hop": {"prefactor": "2.5e12, 2.5e12, 2.5e12, 2.5e12 (from vibrations of 3.0, 3.0 and 5.2 THz at the site, and 3.2 and 6.0 THz across the saddle)", "r²SCAN+rVV10": "4.1e-11, 1.6e-6, 2.6e-1, 2.0e2", "PBEsol": "5.6e-11, 2.0e-6, 3.1e-1, 2.3e2", "RPBE": "5.1e-8, 4.6e-4, 1.5e1, 4.7e3", "fastest_over_slowest": "1.2e3, 3.0e2, 58, 23"}}, "sites_and_saddles_in_r²SCAN+rVV10": {"terrace site": {"nearest_neighbours_A": "2 Ir at 2.68, 2 Ir at 2.69", "distance_beyond_the_edge's_row_A": -4.03, "height_over_the_edge's_row_A": 1.96, "most_displaced_atom_of_the_slab": "Ir, by 0.05 Å", "adatom's_Bader_charge_e": 0.55, "adatom's_Hirshfeld_moment_muB": 0.0, "change_in_the_work_function_eV": -0.23, "atoms_around_the_adatom_A": "Sb 0.00 0.00 0.00; Ir 1.38 -1.08 -2.03; Ir -1.38 -1.08 -2.03; Ir -1.37 1.64 -1.63; Ir 1.37 1.64 -1.63; Ir 0.00 0.54 -3.66"}, "saddle on the terrace": {"energy_over_the_terrace_site_eV": 1.093, "nearest_neighbours_A": "2 Ir at 2.53", "distance_beyond_the_edge's_row_A": -4.01, "height_over_the_edge's_row_A": 2.21, "most_displaced_atom_of_the_slab": "Ir, by 0.07 Å", "adatom's_Bader_charge_e": 0.58, "adatom's_Hirshfeld_moment_muB": 0.0, "change_in_the_work_function_eV": -0.33, "adatom's_rough_share_of_the_motion_along_the_path": 0.96, "atoms_around_the_adatom_A": "Sb 0.00 0.00 0.00; Ir 0.00 1.70 -1.87; Ir 0.00 -1.08 -2.29; Ir -2.72 1.65 -1.90; Ir 2.72 1.65 -1.90; Ir -2.73 -1.04 -2.30; Ir 2.73 -1.04 -2.30; Ir 1.35 0.56 -3.90; Ir -1.35 0.56 -3.90"}, "site at the brink": {"energy_over_the_terrace_site_eV": 0.0, "nearest_neighbours_A": "2 Ir at 2.69, 2 Ir at 2.70", "distance_beyond_the_edge's_row_A": -1.3, "height_over_the_edge's_row_A": 1.93, "most_displaced_atom_of_the_slab": "Ir, by 0.05 Å", "adatom's_Bader_charge_e": 0.51, "adatom's_Hirshfeld_moment_muB": 0.0, "change_in_the_work_function_eV": -0.21, "atoms_around_the_adatom_A": "Sb 0.00 0.00 0.00; Ir -1.38 -1.11 -2.02; Ir 1.38 -1.11 -2.02; Ir -1.37 1.60 -1.69; Ir 1.37 1.60 -1.69; Ir 0.00 0.51 -3.68"}, "saddle of the descent by a hop": {"energy_over_the_terrace_site_eV": 1.348, "nearest_neighbours_A": "2 Ir at 2.52", "distance_beyond_the_edge's_row_A": 0.92, "height_over_the_edge's_row_A": 1.97, "most_displaced_atom_of_the_slab": "Ir, by 0.07 Å", "adatom's_Bader_charge_e": 0.52, "adatom's_Hirshfeld_moment_muB": 0.0, "change_in_the_work_function_eV": -0.33, "adatom's_rough_share_of_the_motion_along_the_path": 1.0, "atoms_around_the_adatom_A": "Sb 0.00 0.00 0.00; Ir -1.38 -0.58 -2.03; Ir 1.38 -0.58 -2.03; Ir 0.00 1.08 -3.57; Ir 1.36 -3.27 -2.45; Ir -1.36 -3.27 -2.45; Ir 0.00 -1.65 -4.02"}, "site at the step's foot": {"energy_over_the_terrace_site_eV": 0.114, "nearest_neighbours_A": "2 Ir at 2.71, 2 Ir at 2.75, 1 Ir at 2.83", "distance_beyond_the_edge's_row_A": 2.83, "height_over_the_edge's_row_A": 0.17, "most_displaced_atom_of_the_slab": "Ir, by 0.06 Å", "adatom's_Bader_charge_e": 0.59, "adatom's_Hirshfeld_moment_muB": 0.0, "change_in_the_work_function_eV": -0.18, "atoms_around_the_adatom_A": "Sb 0.00 0.00 0.00; Ir -1.37 1.56 -1.74; Ir 1.38 1.56 -1.74; Ir -1.39 -1.13 -2.08; Ir 1.40 -1.13 -2.08; Ir 0.00 -2.78 -0.55; Ir 0.00 0.50 -3.78; Ir -2.74 -2.79 -0.59; Ir 2.75 -2.79 -0.59"}, "saddle along the step's foot": {"energy_over_the_terrace_site_eV": 0.784, "nearest_neighbours_A": "1 Ir at 2.59, 1 Ir at 2.70, 1 Ir at 2.76, 1 Ir at 3.04", "distance_beyond_the_edge's_row_A": 2.51, "height_over_the_edge's_row_A": 0.49, "most_displaced_atom_of_the_slab": "Ir, by 0.14 Å", "adatom's_Bader_charge_e": 0.57, "adatom's_Hirshfeld_moment_muB": 0.0, "change_in_the_work_function_eV": -0.17, "adatom's_rough_share_of_the_motion_along_the_path": 0.96, "atoms_around_the_adatom_A": "Sb 0.00 0.00 0.00; Ir 0.39 -0.78 -2.44; Ir -1.01 -2.37 -0.83; Ir 0.37 1.90 -1.97; Ir 1.74 -2.34 -0.83; Ir -2.38 -0.73 -2.34; Ir -2.35 1.91 -2.02; Ir 3.11 -0.73 -2.34; Ir 3.10 1.91 -2.03"}}, "clean_surface": {"work_function_eV": {"r²SCAN+rVV10": 5.59, "PBEsol": 5.56, "RPBE": 5.28}}, "free_atom": {"moment_muB": {"r²SCAN+rVV10": 3.0, "PBEsol": 3.0, "RPBE": 3.0}}, "run_times": ["r²SCAN+rVV10 relaxation of a bulk metal in the DFT code (1 atoms): 12 s on 8 vCPUs (AMD EPYC).", "r²SCAN+rVV10 relaxation of a clean slab (80 atoms): 917 s on 16 vCPUs (AMD EPYC).", "search for sites and paths on the learned potential PET-MAD-S v1.6.0 (81 atoms): 239 s on 8 vCPUs (Intel Xeon).", "r²SCAN+rVV10 single points that steer the search in the DFT code, 4 runs (81 atoms): 13 to 27 s each on one H100.", "search for sites and paths on the learned potential PET-MAD-S v1.6.0, corrected to the DFT points so far, 4 runs (81 atoms): 132 to 383 s each on 8 vCPUs (AMD EPYC, Intel Xeon).", "r²SCAN+rVV10 points that settle a minimum, and its search for lower states, in the DFT code, 3 runs (81 atoms): 56 to 64 s each on one H100.", "r²SCAN+rVV10 points that settle a saddle, and its search for lower states, in the DFT code, 4 runs (81 atoms): 62 to 80 s each on one H100.", "r²SCAN+rVV10 single point of a clean slab, with the search for lower states, in the DFT code (80 atoms): 865 s on 16 vCPUs (AMD EPYC).", "r²SCAN+rVV10 states of a free atom in the DFT code (1 atoms): 58 s on 8 vCPUs (AMD EPYC).", "r²SCAN+rVV10 single points for the adatom's vibrations in the DFT code, 6 runs (81 atoms): 26 to 32 s each on one H100.", "PBEsol relaxation of a bulk metal in the DFT code (1 atoms): 8 s on 8 vCPUs (AMD EPYC).", "PBEsol relaxation of a clean slab, 2 runs (80 atoms): 46 to 311 s each on 16 vCPUs (AMD EPYC).", "PBEsol single point of a clean slab, with the search for lower states, in the DFT code (80 atoms): 323 s on 16 vCPUs (AMD EPYC).", "PBEsol states of a free atom in the DFT code (1 atoms): 12 s on 8 vCPUs (AMD EPYC).", "PBEsol points that settle a minimum, and its search for lower states, in the DFT code, 3 runs (81 atoms): 32 to 34 s each on one H100.", "PBEsol points that settle a saddle, and its search for lower states, in the DFT code, 4 runs (81 atoms): 34 to 46 s each on one H100.", "RPBE relaxation of a bulk metal in the DFT code (1 atoms): 9 s on 8 vCPUs (AMD EPYC).", "RPBE relaxation of a clean slab, 2 runs (80 atoms): 50 to 303 s each on 16 vCPUs (AMD EPYC).", "RPBE single point of a clean slab, with the search for lower states, in the DFT code (80 atoms): 371 s on 16 vCPUs (AMD EPYC).", "RPBE states of a free atom in the DFT code (1 atoms): 14 s on 8 vCPUs (AMD EPYC).", "RPBE points that settle a minimum, and its search for lower states, in the DFT code, 3 runs (81 atoms): 29 to 40 s each on one H100.", "RPBE points that settle a saddle, and its search for lower states, in the DFT code, 4 runs (81 atoms): 38 to 58 s each on one H100."]}